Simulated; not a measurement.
{"film": "amorphous InGaZnO₄ (cooled at 3 K/ps)", "defect": "an oxygen vacancy", "series": "Oxygen vacancies in amorphous InGaZnO₄ (cooled at 3 K/ps), from site to site", "method": "Plane-wave PAW DFT in our DFT code, at the one k-point (¼, ¼, ¼) and at the film's own fixed lattice. r²SCAN found the structures, with the middle of a smooth cutoff at 330 eV in the searches and then at 540 eV. HSE06, DD-PBE0 and HISS are single points at those structures, at 510 eV. DD-PBE0 has 1/ε∞ = 0.275 of exact exchange, by the film's calculated ε∞, and HISS is a double range-separated hybrid. An even number of electrons was relaxed without spin, and then tested for a lower magnetic state in r²SCAN, but in the hybrids only at saddles with a narrow gap. \"HSE06, relaxed\" is no single point, but has each structure converged again in HSE06. At each charge DFT relaxed starting structures about the site, and for a full shell that stayed there a learned potential proposed more. The lowest form at the site was taken, which needn't be the lowest in the cell. Where hops were searched, it then settled, step by step, into any lower minimum that it reaches with its electrons kept, either over less than 0.2 eV or, if that minimum is no hop away, by a way no higher than its lowest hop. Values are for the settled form unless they say otherwise. A vacancy lies at that O site of the perfect film which is left over when all O are matched to those by the least movement, so it can move while trapped electrons stay on some of the same metals. An ionised one often settles at another site, and its main level then includes that move. Annealing, which wasn't done, would let an ionised one find lower sites and the glass close up further about it, and so raise its levels. A formation energy has the Fermi level at the conduction edge, counts O from ½O₂ and H from ½H₂ at rest, and has Kumagai and Oba's correction for a charge's images. A level (q/q′) is the Fermi level at which those charges tie. Levels are counted from the same method's conduction edge in the perfect cell, with its atoms at rest, so a negative one is in the gap and a positive one in the band. That edge is at Γ, from a 2×2×2 mesh. Electrons that spread over more than a quarter of the atoms are the band's, and give no value. Atoms' shares and charges, lengths and harmonic wavenumbers are r²SCAN's. A free energy adds the ideal gas and three modes for each atom that comes or goes, and no other change in the film's vibrations or edges. To see whether the glass itself had relaxed, each full shell's form was undone, with any missing O put back in the best of up to 25 holes. A form one hop away wasn't, and may include such a gain. It's the end of one of the lowest few hops, and others may end lower. In, Ga and Zn count as bonded to O within 2.65, 2.35 and 2.5 Å, and to H within 2.45, 2.2 and 2.25. A bond to O is broken or made if it passes that by 0.15 Å on both sides. Coordinates are in Å from the O, the vacant site, the H or the middle of two H.", "film's_making": "The film is modelled by 8 cubic, periodic and stoichiometric cells of 168 atoms, with no surface and no hydrogen of their own. A learned potential cooled each from a melt, at 3 K/ps from 1,900 to 700 K, at no pressure. r²SCAN relaxed the cells to zero pressure, though a cube keeps a shear stress of about 1 GPa, and aged them: it put a vacancy (neutral, and +2) or a proton at each O, or a hydride beside each metal atom, relaxed, undid that and relaxed again, and kept any form that was over 0.04 eV lower with no O–O or metal–metal bond. A wider search can still find lower ones. A sputtered or ALD film isn't made so, and its structure may differ.", "known_errors": "At 34 sites r²SCAN's search was repeated with twice the effort and another seed. Of their 60 forms, 49 kept their energy within 0.05 eV. Seven came out lower, by up to 0.4 eV (about 30% of r²SCAN's gap), and four higher, by up to 0.75. Forms in five compositions were relaxed again in cells eight times as large, in r²SCAN at the lower cutoff and with no new search. Some bare vacancies then gave their electrons to the band, and fell by 0.4 to 1.5 eV (30% of r²SCAN's gap or more), so the small cell can hold forms that a film wouldn't. They were all three neutral ones whose filled level lay within 0.3 eV of the conduction edge, three of 13 from there to 0.7, and seven of nine at +1 within 0.6, but none of 13 deeper forms. With electrons kept at the defect, 39 levels moved by 0.05 eV (root mean square; 4% of that gap), and 81 formation energies by 0.06, but 20 others, in which more than five atoms move over 0.5 Å, by 0.18 (15%). At the same structures, 16 r²SCAN levels differed in VASP by 0.04 eV, and 40 formation energies by 0.07 (root mean squares; 3 and 5% of the gap). From each method's conduction edge, 29 levels lay on average 0.57 eV higher in r²SCAN than in the RPA with G₀W₀'s edge, and 0.40 higher in HSE06 (19 and 14% of G₀W₀'s gap). DD-PBE0's and HISS's differed from the RPA's by 2 and 5% of it (root mean squares), though their gaps are 17% wider. Where the ionised vacancy barely stays at its site, how far it settles depends on the search. ", "lab_check": "We found no measured thermodynamic level or formation energy of this defect in an amorphous film, so those and their trends with composition are unchecked. In crystalline ZnO, each method makes the vacancy deep, with no stable +1 charge, as is observed. Its filled level's depth there was 32% (1.0 eV) less than its absorption peak's energy in HSE06, which misses our bar of 0.8 eV, and 9 to 11% less in DD-PBE0 and HISS. With no bar set, 53 neutral vacancies' filled levels in amorphous InGaZnO₄ were compared with the mean optical depths of states in two sorts of transistor, which were put down to vacancies only by comparison with DFT. On average HSE06's were 17 and 31% too shallow, DD-PBE0's 36 and 13% too deep, and HISS's within 15%. HSE06's gap of amorphous InGaZnO₄ is 21% under measured ones, and DD-PBE0's and HISS's are 8 to 9% over.", "cell": {"atoms": "In24 Ga24 Zn24 O96", "side_Å": 12.86, "film's_density_g/cm³": 5.88}, "site": "cell 1, site 114 (InGaZn2), an O that was chosen at random, apart from its cell's others", "that_O_in_the_perfect_film": {"its_metals_(and_how_many_O_each_has)": "Ga at 1.91 Å (5 O), Zn at 1.99 Å (4 O), In at 2.07 Å (5 O), Zn at 2.33 Å (5 O)", "Bader_charge_e": -1.28, "electron's_potential_energy_over_the_mean_at_O_eV": -0.01, "atoms_within_3.5_Å_xyz": "O 0.00 0.00 0.00; Ga 0.14 -1.16 1.51; Zn 0.89 1.66 0.64; In 0.56 -0.38 -1.95; Zn -2.30 -0.28 0.28; O -1.60 -0.49 2.11; O 1.37 -2.43 0.33; O 1.41 -0.33 2.55; O -0.60 2.49 1.56; O -0.15 2.84 -1.16; O -2.77 0.73 -1.24; O 3.12 -0.11 -0.45; O -0.96 0.71 -3.03; O -0.42 -2.24 -2.37; Ga -1.76 2.17 -1.96"}, "cell's_gap_eV": {"r²SCAN": 1.43, "HSE06": 2.54, "DD-PBE0": 3.48, "HISS": 3.46, "HSE06, relaxed": 2.58}, "calculated_static_permittivity_in_the_correction": 12.8, "charges": [{"charge": "+2", "starting_structures": "29, of which 4 went to another place or bonding", "has_settled_at_another_O_site": {"its_metals_(and_how_many_O_each_has)": "Ga at 1.90 Å (4 O), Zn at 2.07 Å (5 O), Ga at 2.12 Å (5 O), In at 2.18 Å (6 O)", "Bader_charge_e": -1.33, "electron's_potential_energy_over_the_mean_at_O_eV": -0.11}, "from_the_chosen_site_Å": 2.8, "film's_change": {"furthest_move": "O by 2.73 Å", "move_over_0.5_Å": "2 O, 1 Zn and 1 Ga", "bonds_broken": "2 In–O, 1 Ga–O and 2 Zn–O", "bonds_made": "1 In–O, 1 Ga–O and 2 Zn–O"}, "atoms_within_3.5_Å_xyz": "In -0.31 -1.70 1.43; Zn -0.68 -1.12 -1.94; O 1.73 1.77 -0.04; O -1.69 -0.24 1.83; Ga -1.53 1.52 1.38; O 0.79 0.49 -2.45; O -1.47 -2.26 -0.37; O -1.36 2.35 -0.26; Ga 2.31 0.61 -1.33; Zn 1.55 1.23 1.89; O 1.41 -0.67 2.30; In -0.89 2.03 -2.22; O -0.11 2.32 2.18; O 1.30 -2.85 0.68; O 3.11 -0.74 -0.33; O -1.78 0.16 -2.74; Ga 2.82 -1.57 1.35", "formation_energy_eV": {"r²SCAN": 2.86, "HSE06": 2.99, "DD-PBE0": 3.83, "HISS": 3.96, "HSE06, relaxed": 3.06}, "of_which_the_images'_correction_in_r²SCAN_eV": 0.44, "a_lower_form_one_hop_away": {"hop": "the vacancy moves", "barrier_in_r²SCAN_eV": 0.72, "formation_energy_eV": {"r²SCAN": 2.61, "HSE06": 2.81, "DD-PBE0": 3.65, "HISS": 3.87, "HSE06, relaxed": 2.86}}, "formation_energy_at_the_chosen_site,_before_it_settles_eV": {"r²SCAN": 3.27, "HSE06": 3.66, "DD-PBE0": 4.54, "HISS": 4.92, "HSE06, relaxed": 3.72}}, {"charge": "+1", "starting_structures": "4, of which 3 gave electrons to the conduction band", "trapped_electrons": {"of_the_highest_filled_level": "In with 3 O has 35% (and gains 0.59 e)"}, "film's_change": {"furthest_move": "O by 0.94 Å", "move_over_0.5_Å": "8 O", "bonds_broken": "1 In–O, 2 Ga–O and 1 Zn–O", "bonds_made": "4 In–O, 2 Ga–O and 3 Zn–O"}, "trapped_electrons'_Kohn–Sham_level_eV": {"r²SCAN": -1.21, "HSE06": -1.89, "DD-PBE0": -2.76, "HISS": -2.55, "HSE06, relaxed": -1.87}, "formation_energy_eV": {"r²SCAN": 3.8, "HSE06": 4.02, "DD-PBE0": 4.5, "HISS": 4.99, "HSE06, relaxed": 4.05}, "of_which_the_images'_correction_in_r²SCAN_eV": 0.12}, {"charge": "0", "starting_structures": "35, of which 7 gave electrons to the conduction band", "trapped_electrons": {"of_the_highest_filled_level": "In with 3 O has 28% (and gains 0.91 e), Ga with 4 O has 8% (and gains 0.23 e)", "closest_of_those_metals": "In–Ga at 2.97 Å, against 3.57 in the perfect film"}, "film's_change": {"furthest_move": "O by 0.98 Å", "move_over_0.5_Å": "9 O and 1 In", "bonds_broken": "1 In–O and 2 Ga–O", "bonds_made": "3 In–O, 3 Ga–O and 3 Zn–O"}, "atoms_within_3.5_Å_xyz": "In 0.30 -0.14 -1.46; Ga 0.13 -1.18 1.32; Zn 0.93 1.71 0.99; O 1.27 0.02 2.13; O -1.57 -0.46 1.93; Zn -2.63 -0.30 0.33; O 1.41 -2.42 0.29; O -0.75 2.42 1.46; O -0.23 2.74 -1.22; O -2.87 0.74 -1.22; O -1.04 0.68 -3.01; O 3.24 -0.26 -0.57; O 1.67 0.29 -3.02; O 0.13 -2.17 -2.73; Ga -1.90 2.18 -1.98", "trapped_electrons'_Kohn–Sham_level_eV": {"r²SCAN": -0.91, "HSE06": -1.55, "DD-PBE0": -2.39, "HISS": -2.09, "HSE06, relaxed": -1.58}, "formation_energy_eV": {"r²SCAN": 3.21, "HSE06": 3.12, "DD-PBE0": 3.2, "HISS": 3.74, "HSE06, relaxed": 3.12}}], "level_(+2/0)_from_the_conduction_edge_eV": {"r²SCAN": 0.17, "HSE06": 0.06, "DD-PBE0": -0.31, "HISS": -0.11, "HSE06, relaxed": 0.03}, "that_level_with_the_lower_forms_one_hop_away_eV": {"r²SCAN": 0.3, "HSE06": 0.15, "DD-PBE0": -0.23, "HISS": -0.07, "HSE06, relaxed": 0.13}, "stable_charge_at_the_conduction_edge,_before_any_hop": {"r²SCAN": "+2", "HSE06": "+2", "DD-PBE0": "0", "HISS": "0", "HSE06, relaxed": "+2"}, "those_methods_agree_on_it": false, "levels_with_every_charge_at_the_chosen_site_eV": {"(+2/0)": {"r²SCAN": -0.03, "HSE06": -0.27, "DD-PBE0": -0.67, "HISS": -0.59, "HSE06, relaxed": -0.3}, "(+2/+1)": {"r²SCAN": 0.53, "HSE06": 0.36, "DD-PBE0": -0.03, "HISS": 0.06, "HSE06, relaxed": 0.34}, "(+1/0)": {"r²SCAN": -0.59, "HSE06": -0.9, "DD-PBE0": -1.3, "HISS": -1.25, "HSE06, relaxed": -0.93}}, "correlation_energy_U_there,_the_second_electron's_level_less_the_first's_eV": {"r²SCAN": -1.12, "HSE06": -1.26, "DD-PBE0": -1.27, "HISS": -1.32, "HSE06, relaxed": -1.27}, "notes": ["At charge +2, it settled further once its search was pooled with another in this cell.", "At charge 0, the film doesn't go back once the defect is undone, but in r²SCAN stays 0.05 eV over where it began."], "note_on_the_runs": "A run of rough relaxations has up to four, with the time of all and the steps of the longest.", "run_times": ["rough r²SCAN relaxations of a search, in our DFT code, 36 runs (167 to 168 atoms): 59 to 604 s each on 8 vCPUs (AMD EPYC).", "relaxations with a learned potential, and not DFT, 2 runs (167 atoms): 6 to 7 s each on one shared H100.", "rough r²SCAN relaxations of a search, in our DFT code, 8 runs (167 to 168 atoms): 112 to 1,958 s each on 4 vCPUs (AMD EPYC, AMD EPYC 9755, Intel Xeon).", "r²SCAN relaxation and single point, in our DFT code, 6 runs (167 to 168 atoms): 130 to 291 s each on 8 vCPUs (AMD EPYC, AMD EPYC 9755).", "single points in HSE06, DD-PBE0, HISS, with the search for lower states, in our DFT code (167 atoms): 38 s on one H100.", "HSE06 relaxation and single point, in our DFT code (167 atoms): 21 s on one H100.", "single points in HSE06, DD-PBE0, HISS, with the search for lower states, in our DFT code, 4 runs (167 to 168 atoms): 37 to 71 s each on one H200.", "HSE06 relaxation and single point, in our DFT code, 4 runs (167 to 168 atoms): 20 to 41 s each on one H200.", "the molecule O₂ in each method, in our DFT code (2 atoms): 256 s on 8 vCPUs (AMD EPYC).", "r²SCAN force constants by finite differences, in our DFT code (168 atoms): 212 s on 8 vCPUs (AMD EPYC).", "single points in r²SCAN, HSE06, DD-PBE0, HISS, with the search for lower states, in our DFT code (168 atoms): 127 s on one H200.", "single points in HSE06, with the search for lower states, in our DFT code (168 atoms): 34 s on one H200."]}